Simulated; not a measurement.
{"formula": "Sr2ZnAs2", "space_group": "Cmc2_1", "property": "spin–orbit splittings at the band edges", "method": {"name": "r²SCAN with spin–orbit coupling", "program": "dft", "known_error": "In our tests on 11 semiconductors with no atom heavier than tellurium, r²SCAN's split-off energies were typically 5% under the measured ones (in Carrier and Wei, arXiv:cond-mat/0403409), while its gaps are usually too narrow, and its spin splittings have had only one test against measurement (Sakano et al., arXiv:1205.3005)."}, "notes": ["The bands, and so the gap, were made self-consistent with spin–orbit coupling, with no atom moved."], "caution": "The crystal's structure or ground state is in some doubt; see the notes after the results.", "structure": {"cell": {"a": 4.323, "b": 16.443, "c": 7.539}, "sites": [["Sr", "4a", 0, 0.0326, 0], ["Sr", "4a", 0, 0.2065, 0.3288], ["Zn", "4a", 0, 0.4075, 0.1462], ["As", "4a", 0, 0.1659, 0.7259], ["As", "4a", 0, 0.4372, 0.7949]], "relaxed_in": "r²SCAN+rVV10", "starting_structure": "a calculated one from the Open Quantum Materials Database"}, "values": {"r²SCAN_gap_without_the_coupling_eV": 0.89, "r²SCAN_gap_with_the_coupling_eV": 0.85, "valence_top_at": "Γ", "conduction_bottom_at": "Γ", "valence_split_off_energy_eV": 0.22, "valence_spin_splitting_meV": 0, "valence_spin_splitting_coefficient_α_eV_Å": 0.14, "conduction_spin_splitting_meV": 0, "conduction_spin_splitting_coefficient_α_eV_Å": 0.12}, "ground_state": {"method": "r²SCAN+rVV10", "program": "dft", "energy_above_hull_meV_per_atom": 5, "magnetic_order": "none"}, "notes_on_the_results": {"notes": ["Without the coupling, the valence edge at Γ has three levels within 242 meV. With it, the second pair of levels there lies 168 meV lower than the first, and the third 359 meV lower. That fits one threefold level which the crystal field has split, with a split-off energy of 220 meV, though the levels' orbitals weren't examined.", "Without the coupling, the conduction edge isn't a threefold level that lies clear of the other bands, so it gets no split-off energy.", "Spins at the valence edge: the band's two branches lie within 1 meV of each other. Near Γ they part by 2αk, with a linear coefficient α of 0.14 eV Å along [0 1 0], 0.07 along [1 0 0], and next to nothing at right angles to both. The spins turn the opposite way to k as k goes round the point, in Dresselhaus's pattern. Their component along any one axis makes up at most 78% of their squared length, with each direction of k weighted by its splitting squared. Rashba's pattern makes up 9% of the spins' squared length, with the same weights.", "Spins at the conduction edge: the band's two branches lie within 1 meV of each other. Near Γ they part by 2αk, with a linear coefficient α of 0.12 eV Å along [0 1 0], 0.07 along [1 0 0], and next to nothing at right angles to both. The spins circle round the point at right angles to k, in Rashba's pattern. Their component along any one axis makes up at most 75% of their squared length, with each direction of k weighted by its splitting squared. Rashba's pattern makes up 93% of the spins' squared length, with the same weights.", "The remaining notes are on the crystal's structure and ground state.", "The crystal lies 5 meV per atom above another structure of this formula, one built by analogy with a form of Ba₂ZnAs₂, in space group Ibam.", "At its size, the gap in r²SCAN+rVV10 is typically 20 to 40% too narrow, by our tests, and can be under half the real one."]}, "run_times": {"this_property": ["r²SCAN single point, 2 runs (10 atoms): 11 s (40 k-points) and 16 s (160 k-points) on 4 vCPUs (AMD EPYC).", "r²SCAN single point with band energies (10 atoms, 80 k-points, bands at 130 k-points): 14 s on 16 vCPUs (AMD EPYC).", "r²SCAN single point with band energies (10 atoms, 80 k-points, bands at 5 k-points): 16 s on 4 vCPUs (AMD EPYC).", "r²SCAN+SOC single point with band energies (10 atoms, 60 k-points, with a search for the band edges over many further k-points): 38 s on 16 vCPUs (AMD EPYC).", "Together these used 17 vCPU-minutes."]}}